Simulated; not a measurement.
{"material": "amorphous SiO₂/largely crystalline HfO₂ with an oxide layer of 75% Mg and 25% La", "family": "dipole layers between amorphous silica and largely crystalline hafnia", "design": {"dopant": "La", "codopant": "Mg", "share": 75}, "added_cations_1e14_per_cm2": {"La": 1.81, "Mg": 5.44}, "method": "Learned potentials made this structure. NEP89 quenched the two films, and PET-MAD relaxed them, and then, with every mass set to 25 u, melted the middle of the stack at 5000 K, held it at 3200 K for 4.5 ps, cooled it to 1400 K in 9 ps and then to 100 K, and relaxed it. r²SCAN at 500 eV (PAW, Γ point, dipole correction) then relaxed it for up to 12 steps, towards 0.12 eV/Å. Atoms tagged 0 stayed where the potentials put them, and those tagged 2 moved as one body. The undoped stacks' and crystalline oxides' values were calculated beforehand in the DFT code, with the same PAW files. A threshold shift is the vacuum step of a blank, which is the same stack with a layer of HfO₂, less this stack's.", "check_against_measurements": "This method missed its check: for six elements, differences between mean shifts were 0.32 V off, where 0.25 was allowed and predicting no change gives 0.44. That supports a large change's direction, and not its size. The other quantities are unchecked.", "limits": "There is no silicon channel, gate metal or fixed charge, and the layer was put at the interface by hand. The potentials have no explicit long-range electrostatics. PET-MAD's energies favour large dipoles more than r²SCAN's do, so it probably exaggerates differences between layers. The slab's free faces can set its gap. The melt's height is fixed by an assumed volume for each oxide, which the added thickness mostly repeats.", "note": "This is one small glass. Its step scatters from glass to glass by 0.6 to 1.2 V, depending on the layer, so only the mean of many is a prediction. A state's shares are as the DFT code divides it among the atoms, and another division would give other shares.", "zero_of_the_shifts": "The blank only adds HfO₂ to HfO₂, which should shift nothing, yet its vacuum step lies 0.26 ± 0.05 V from that of the stack with no layer, for an unknown cause. So the zero of these shifts is unsure by about that much, and those from the blank were mostly more negative than the measured ones.", "threshold_shift_of_all_cells_V": {"mean": -0.414, "standard_error": 0.083, "cells": 127, "mean_from_the_stack_with_no_layer": -0.152}, "r2SCAN": {"vacuum_step_hafnia_less_silica_eV": -1.682, "slab_gap_eV": 3.936, "highest_filled_state_shares": {"O": 0.95, "Si": 0.03, "Hf": 0.0, "Mg": 0.02, "La": 0.0}, "lowest_empty_state_shares": {"O": 0.47, "Si": 0.01, "Hf": 0.47, "Mg": 0.03, "La": 0.02}, "threshold_shift_V": 0.886, "largest_force_left_eV_per_angstrom": 0.037, "dopants": {"La": {"effective_coordination_number": 5.17, "oxygen_bond_angstrom": 2.449, "share_of_its_oxygens_on_Si": 0.4, "share_of_its_oxygens_on_Hf": 0.7}, "Mg": {"effective_coordination_number": 3.93, "oxygen_bond_angstrom": 2.005, "share_of_its_oxygens_on_Si": 0.7, "share_of_its_oxygens_on_Hf": 0.4}}, "Si_O_Si_bridges": 40, "oxygens_on_one_Si": 16, "O_O_bonds": 0}, "structure_from_the_learned_potentials": {"cell_angstrom": [10.5, 10.5, 28.0], "elements": "O Si O O Si O O O Si O O O Si Si O O Si O O Si Si Si O O O O O O O Si Si O O Si O Si Si O Si O O O O O O O Si O O Si O Si O Si O Si O O O Si O O O Si O O Si Si O O O O O O Hf O O Hf O Hf O Hf O O Hf O O O O O O Hf O O Hf Hf O O Hf O Hf O O O O O O Hf Hf Hf O Hf O Hf Hf O Hf O O O O Hf O O O Hf Hf O O Hf O O O Hf O O Hf O O O Hf O O O O Mg O La O La Mg O O Mg O Mg O O O Mg Mg", "tags": "11101001111001111000000001101101110011010000100011111010011010010000101122212222121121212211212111112211211111222112112211221221122212111222122111111111111111111", "positions_angstrom": [[5.817, 10.443, 17.076], [7.058, 8.619, 11.603], [5.936, 6.125, 8.975], [5.727, 4.44, 7.168], [4.17, 7.862, 11.557], [9.86, 3.636, 5.769], [4.069, 10.345, 7.507], [7.495, 7.858, 10.257], [3.544, 2.033, 11.175], [7.065, 3.981, 9.639], [3.777, 6.51, 12.364], [3.89, 1.062, 5.165], [5.192, 7.603, 5.953], [6.285, 1.105, 10.676], [0.548, 5.753, 10.164], [3.111, 5.932, 9.108], [1.576, 6.578, 9.168], [2.062, 2.992, 5.518], [9.553, 6.292, 5.927], [6.739, 4.906, 8.326], [4.602, 10.347, 5.962], [10.162, 10.208, 6.395], [0.714, 2.523, 7.705], [4.682, 3.587, 5.081], [3.867, 2.398, 7.423], [5.691, 7.986, 12.24], [2.718, 1.236, 12.32], [0.279, 1.008, 5.597], [8.9, 2.348, 8.74], [8.509, 8.662, 9.246], [3.622, 2.554, 5.804], [1.632, 8.099, 9.602], [2.422, 10.169, 14.352], [8.803, 4.112, 16.257], [6.201, 0.14, 6.13], [4.479, 6.776, 8.796], [8.135, 7.631, 14.232], [0.35, 1.184, 10.179], [4.22, 1.172, 8.449], [3.255, 1.22, 9.747], [7.399, 4.626, 5.193], [4.439, 8.884, 5.255], [8.222, 4.952, 7.64], [5.248, 6.187, 5.158], [5.744, 1.188, 9.129], [1.017, 6.368, 7.634], [5.783, 4.693, 5.576], [9.318, 7.638, 8.262], [8.892, 5.72, 12.168], [10.189, 5.181, 11.419], [3.346, 9.165, 12.008], [2.36, 10.229, 12.716], [7.727, 1.876, 11.001], [8.778, 4.847, 6.093], [6.662, 10.146, 11.253], [7.301, 9.563, 6.632], [8.658, 9.953, 5.854], [0.833, 5.226, 12.632], [8.09, 8.524, 12.846], [10.303, 7.266, 7.018], [5.13, 1.769, 11.57], [10.142, 0.188, 7.949], [4.367, 7.405, 7.323], [8.35, 3.087, 10.053], [7.586, 9.566, 8.235], [0.325, 8.695, 6.364], [10.347, 1.604, 8.716], [0.586, 2.57, 6.089], [9.598, 3.713, 10.877], [6.732, 8.081, 6.23], [9.373, 9.505, 10.304], [4.45, 7.91, 9.98], [8.762, 9.5, 20.905], [5.262, 6.777, 21.104], [1.763, 8.251, 22.49], [7.191, 5.466, 19.28], [3.504, 1.856, 22.914], [0.009, 0.415, 21.384], [5.255, 4.248, 20.907], [0.009, 5.664, 21.391], [3.954, 1.866, 16.723], [5.264, 8.25, 22.494], [10.078, 8.309, 18.54], [7.184, 6.316, 14.167], [7.01, 0.413, 21.391], [3.511, 5.305, 19.37], [7.008, 1.853, 22.919], [1.902, 7.418, 15.185], [0.012, 9.546, 22.857], [1.76, 6.777, 21.102], [7.52, 8.638, 15.4], [8.813, 9.89, 18.647], [1.759, 1.527, 21.098], [5.239, 6.857, 17.842], [8.756, 3.0, 22.495], [2.086, 9.277, 18.63], [3.544, 0.251, 19.207], [1.182, 2.097, 15.735], [8.766, 6.716, 18.574], [6.105, 3.044, 18.455], [1.757, 2.999, 22.491], [7.015, 9.547, 22.867], [0.014, 0.471, 19.232], [1.466, 10.334, 17.085], [3.512, 7.107, 22.914], [4.83, 7.455, 15.35], [5.247, 0.185, 14.553], [5.971, 8.389, 16.791], [3.806, 0.085, 15.79], [1.655, 5.061, 18.692], [0.009, 1.852, 22.915], [3.51, 5.664, 21.389], [8.761, 6.777, 21.103], [3.286, 6.849, 16.557], [5.29, 1.18, 18.552], [8.759, 1.53, 21.102], [2.648, 3.438, 16.135], [9.858, 4.53, 15.071], [3.514, 9.549, 22.865], [0.013, 7.104, 22.918], [10.348, 5.582, 19.279], [0.353, 1.62, 17.456], [5.267, 9.498, 20.909], [5.26, 1.526, 21.105], [7.523, 8.297, 18.195], [8.763, 8.251, 22.492], [7.009, 5.662, 21.392], [9.206, 0.332, 16.875], [2.201, 7.291, 18.271], [3.509, 0.413, 21.388], [7.0, 4.295, 22.868], [1.766, 9.498, 20.904], [1.557, 5.274, 16.654], [5.256, 3.001, 22.493], [3.718, 8.951, 17.076], [7.671, 3.433, 15.296], [5.27, 4.969, 18.548], [8.751, 4.25, 20.91], [7.014, 7.103, 22.919], [1.757, 4.248, 20.908], [0.858, 5.815, 14.623], [0.002, 4.295, 22.864], [3.505, 4.298, 22.865], [1.677, 3.131, 18.102], [4.101, 4.782, 16.867], [0.827, 9.687, 10.157], [9.721, 7.348, 14.566], [7.349, 0.902, 15.028], [9.142, 0.496, 13.761], [0.143, 9.635, 14.892], [5.328, 6.698, 13.695], [9.252, 3.107, 17.507], [2.565, 4.542, 14.43], [8.027, 3.488, 19.132], [8.507, 5.549, 16.999], [2.754, 4.838, 12.404], [7.107, 0.537, 19.266], [0.829, 9.886, 12.323], [3.208, 3.551, 11.164], [8.28, 4.774, 13.731], [9.604, 0.43, 11.757]]}, "structure_after_r2SCAN": {"cell_angstrom": [10.5, 10.5, 28.0], "elements": "O Si O O Si O O O Si O O O Si Si O O Si O O Si Si Si O O O O O O O Si Si O O Si O Si Si O Si O O O O O O O Si O O Si O Si O Si O Si O O O Si O O O Si O O Si Si O O O O O O Hf O O Hf O Hf O Hf O O Hf O O O O O O Hf O O Hf Hf O O Hf O Hf O O O O O O Hf Hf Hf O Hf O Hf Hf O Hf O O O O Hf O O O Hf Hf O O Hf O O O Hf O O Hf O O O Hf O O O O Mg O La O La Mg O O Mg O Mg O O O Mg Mg", "tags": "11101001111001111000000001101101110011010000100011111010011010010000101122212222121121212211212111112211211111222112112211221221122212111222122111111111111111111", "positions_angstrom": [[5.562, 10.559, 16.903], [6.962, 8.611, 11.529], [5.927, 6.112, 8.993], [5.727, 4.44, 7.168], [4.066, 7.938, 11.465], [9.86, 3.636, 5.769], [4.069, 10.345, 7.507], [7.44, 7.843, 10.206], [3.535, 2.071, 11.153], [7.035, 3.953, 9.622], [3.618, 6.589, 12.238], [3.89, 1.062, 5.165], [5.192, 7.603, 5.953], [6.248, 1.105, 10.634], [0.521, 5.652, 10.048], [3.119, 5.92, 9.111], [1.578, 6.546, 9.157], [2.062, 2.992, 5.518], [9.553, 6.292, 5.927], [6.739, 4.906, 8.326], [4.602, 10.347, 5.962], [10.162, 10.208, 6.395], [0.714, 2.523, 7.705], [4.682, 3.587, 5.081], [3.867, 2.398, 7.423], [5.586, 8.005, 12.164], [2.663, 1.313, 12.291], [0.279, 1.008, 5.597], [8.888, 2.332, 8.709], [8.483, 8.647, 9.234], [3.622, 2.554, 5.804], [1.605, 8.039, 9.679], [2.277, 10.204, 14.253], [8.56, 4.225, 16.009], [6.201, 0.14, 6.13], [4.479, 6.776, 8.796], [7.958, 7.649, 14.146], [0.335, 1.189, 10.175], [4.22, 1.172, 8.449], [3.259, 1.232, 9.744], [7.399, 4.626, 5.193], [4.439, 8.884, 5.255], [8.222, 4.952, 7.64], [5.248, 6.187, 5.158], [5.745, 1.215, 9.089], [1.017, 6.368, 7.634], [5.783, 4.693, 5.576], [9.318, 7.638, 8.262], [8.78, 5.8, 11.94], [10.097, 5.191, 11.293], [3.288, 9.275, 11.895], [2.278, 10.296, 12.631], [7.702, 1.842, 10.96], [8.778, 4.847, 6.093], [6.578, 10.134, 11.171], [7.301, 9.563, 6.632], [8.658, 9.953, 5.854], [0.704, 5.26, 12.515], [7.986, 8.546, 12.774], [10.303, 7.266, 7.018], [5.121, 1.792, 11.549], [10.142, 0.188, 7.949], [4.367, 7.405, 7.323], [8.316, 3.055, 10.016], [7.586, 9.566, 8.235], [0.325, 8.695, 6.364], [10.347, 1.604, 8.716], [0.586, 2.57, 6.089], [9.532, 3.675, 10.88], [6.732, 8.081, 6.23], [9.328, 9.499, 10.291], [4.423, 7.973, 9.904], [8.508, 9.666, 20.65], [5.008, 6.943, 20.849], [1.509, 8.417, 22.235], [6.965, 5.625, 19.034], [3.25, 2.021, 22.659], [-0.245, 0.581, 21.129], [5.002, 4.414, 20.652], [-0.245, 5.83, 21.136], [3.783, 2.023, 16.551], [5.011, 8.416, 22.239], [9.842, 8.464, 18.26], [7.033, 6.325, 14.005], [6.756, 0.579, 21.136], [3.258, 5.435, 19.129], [6.754, 2.019, 22.664], [1.698, 7.53, 14.967], [-0.242, 9.712, 22.602], [1.506, 6.942, 20.847], [7.324, 8.653, 15.285], [8.567, 10.039, 18.402], [1.505, 1.693, 20.843], [4.998, 6.998, 17.666], [8.502, 3.166, 22.24], [1.858, 9.389, 18.396], [3.298, 0.408, 18.963], [1.02, 2.198, 15.515], [8.524, 6.858, 18.301], [5.888, 3.203, 18.228], [1.503, 3.165, 22.236], [6.762, 9.712, 22.612], [-0.256, 0.652, 18.992], [1.232, 10.456, 16.878], [3.258, 7.273, 22.659], [4.642, 7.539, 15.168], [5.059, 0.259, 14.39], [5.732, 8.511, 16.621], [3.636, 0.22, 15.642], [1.403, 5.208, 18.467], [-0.245, 2.018, 22.66], [3.256, 5.83, 21.134], [8.507, 6.943, 20.848], [3.074, 6.966, 16.336], [5.056, 1.348, 18.336], [8.505, 1.696, 20.847], [2.458, 3.549, 15.95], [9.655, 4.593, 14.855], [3.26, 9.715, 22.61], [-0.24, 7.27, 22.663], [10.089, 5.735, 19.028], [0.13, 1.758, 17.214], [5.014, 9.663, 20.654], [5.006, 1.692, 20.85], [7.27, 8.445, 18.031], [8.509, 8.416, 22.237], [6.756, 5.828, 21.137], [8.971, 0.466, 16.632], [1.949, 7.402, 18.042], [3.256, 0.579, 21.133], [6.746, 4.461, 22.613], [1.512, 9.664, 20.649], [1.335, 5.387, 16.435], [5.002, 3.167, 22.238], [3.482, 9.05, 16.872], [7.447, 3.522, 15.041], [5.034, 5.109, 18.337], [8.497, 4.415, 20.655], [6.76, 7.269, 22.664], [1.503, 4.414, 20.653], [0.662, 5.901, 14.461], [-0.252, 4.461, 22.61], [3.251, 4.464, 22.61], [1.424, 3.265, 17.88], [3.894, 4.914, 16.665], [0.77, 9.652, 10.135], [9.539, 7.374, 14.492], [7.191, 1.006, 14.813], [9.005, 0.559, 13.607], [-0.009, 9.668, 14.739], [5.162, 6.683, 13.574], [9.015, 3.234, 17.26], [2.441, 4.665, 14.278], [7.796, 3.645, 18.874], [8.245, 5.662, 16.743], [2.62, 4.908, 12.266], [6.881, 0.708, 19.027], [0.758, 9.927, 12.232], [3.25, 3.601, 11.126], [8.117, 4.808, 13.458], [9.53, 0.486, 11.666]]}, "run_times": ["melt and quench of 2 cells with the learned potential PET-MAD, 64 runs (161 atoms): 1,964 to 5,217 s each on 4 vCPUs (AMD EPYC, Intel Xeon).", "r²SCAN relaxation, 127 runs (161 atoms): 102 to 968 s each on 16 vCPUs (AMD EPYC, Intel Xeon).", "HSE06 single point, 4 runs (161 atoms): 380 to 702 s each on 16 vCPUs (AMD EPYC, Intel Xeon)."]}